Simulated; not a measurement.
{"formula": "KNa3F4", "space_group": "Cmmm", "property": "spin–orbit splittings at the band edges", "method": {"name": "r²SCAN with spin–orbit coupling", "program": "dft", "known_error": "In our tests on 11 semiconductors with no atom heavier than tellurium, r²SCAN's split-off energies were typically 5% under the measured ones (in Carrier and Wei, arXiv:cond-mat/0403409), while its gaps are usually too narrow, and its spin splittings have had only one test against measurement (Sakano et al., arXiv:1205.3005)."}, "notes": ["The bands, and so the gap, were made self-consistent with spin–orbit coupling, with no atom moved.", "The crystal has an inversion, which with time reversal keeps every level twofold, so no band's spins are split.", "The remaining notes are on the crystal's structure and ground state.", "The gap of a halide in r²SCAN is typically 25 to 35% too narrow, by our tests."], "caution": "Some of these results are doubtful; see the notes after them.", "values": {"r²SCAN_gap_without_the_coupling_eV": 6.87, "r²SCAN_gap_with_the_coupling_eV": 6.86, "valence_top_at": "Γ", "conduction_bottom_at": "Γ", "valence_spin_splitting_meV": 0, "valence_spin_splitting_coefficient_α_eV_Å": 0, "conduction_spin_splitting_meV": 0, "conduction_spin_splitting_coefficient_α_eV_Å": 0}, "structure": {"cell": {"a": 6.826, "b": 9.613, "c": 3.376}, "sites": [["K", "2a", 0, 0, 0], ["Na", "2b", 0.5, 0, 0], ["Na", "4f", 0.25, 0.25, 0.5], ["F", "4h", 0.2742, 0, 0.5], ["F", "4i", 0, 0.2612, 0]], "relaxed_in": "r²SCAN", "starting_structure": "a calculated one from the Alexandria database"}, "ground_state": {"method": "r²SCAN", "program": "dft", "energy_above_hull_meV_per_atom": 47, "magnetic_order": "none"}, "notes_on_the_results": {"notes": ["Without the coupling, the valence edge at Γ has three levels within 99 meV. With it, the second pair of levels there lies 74 meV lower than the first, and the third 123 meV lower. The closest fit to one threefold level has a split-off energy of 58 meV. That doesn't count as a value, since without the coupling another level lies only 232 meV beyond them, and may be among those pairs.", "Without the coupling, the conduction edge isn't a threefold level that lies clear of the other bands, so it gets no split-off energy."]}, "run_times": {"this_property": ["r²SCAN+SOC single point with band energies (8 atoms, 105 k-points, with a search for the band edges over many further k-points): 11 s on 16 vCPUs (AMD EPYC)."]}}